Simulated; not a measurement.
{"formula": "IrPSe", "space_group": "P2_13", "property": "refractive index and optical absorption", "method": {"name": "r²SCAN by independent particles, moved to HSE06's gap, without excitons, local fields, phonons or spin–orbit coupling", "program": "dft", "known_error": "In our tests on 54 crystals with direct gaps over 1.2 eV, it missed the refractive index measured below the gap by 3% on average, while Abbe numbers were about a quarter too high, and absorption near the edge was often only half the measured."}, "notes": ["If p, d or f levels of Ir form a band edge, spin–orbit coupling mixes them, which can brighten a weak or forbidden transition, though not one that parity forbids.", "The onsets share the error of HSE06's gap. In our tests on nine compounds of Pd, Pt or Ir without moments, none an oxide, fluoride or chloride, HSE06 missed the measured gap by 0.3 eV on average, either way.", "Coordinates of k are in the reciprocal axes of the conventional cell.", "The remaining notes are on the crystal's structure and ground state.", "The gap in r²SCAN is typically 20 to 30% too narrow, by our tests."], "caution": "Some of these results are doubtful; see the notes after them.", "values": {"refractive_index_at_long_wavelengths": 3.63, "electronic_permittivity": 13.2, "refractive_index_at_589_nm": 4.06, "abbe_number": null, "onset_of_direct_absorption_at_1_per_μm_eV": 2.73, "onset_above_band_gap_eV": 0.47, "onset_of_direct_absorption_at_10_per_μm_eV": 2.98, "direct_absorption_at_589_nm_per_μm": 0, "efficiency_of_an_ideal_solar_cell_0.5_μm_thick_by_direct_absorption_percent": 6.5}, "structure": {"cell": {"a": 5.83}, "sites": [["Ir", "4a", 0.2642, 0.2642, 0.2642], ["P", "4a", 0.8649, 0.8649, 0.8649], ["Se", "4a", 0.6348, 0.6348, 0.6348]], "relaxed_in": "r²SCAN", "starting_structure": "a calculated one, made by putting other elements into a structure from the Materials Project or the Crystallography Open Database and relaxing it with the learned potential PET-OMat"}, "ground_state": {"method": "r²SCAN", "program": "dft", "energy_above_hull_meV_per_atom": 18, "magnetic_order": "none"}, "notes_on_the_results": {"notes": ["Every transition is moved up by 0.49 eV, which makes the least direct gap 2.73 eV, as in HSE06. The band gap in HSE06 is 2.26 eV, and without phonons nothing is absorbed between the two.", "The transition across r²SCAN's least direct gap, at a point near k = (0.37, 0.33, 0), is weak: its Kane energy 2|p|²/m is 0.45 eV, as a mean over polarisations. The first transition at that point whose mean Kane energy is 1 eV or more lies 0.34 eV higher.", "Up to 10 eV, the mean ε₂, smoothed by 0.1 eV, has peaks of 24 at 3.8 eV and 20 at 5.1 eV.", "The index rises by 0.4718 from 656 to 486 nm, for an Abbe number of 6.5, which doesn't count, since the crystal absorbs at or near those wavelengths.", "Sunlight (AM1.5G) offers 9.6 mA/cm² above the band gap of 2.26 eV, of which a film 500 nm thick on a mirror, with no reflection at its front, absorbs 3.6 by direct transitions. With only the radiative loss of a perfect absorber with that gap, a film's efficiency would be 6.5%. With so indirect a gap a real film also absorbs with a phonon's help, as silicon does, and could be far more efficient.", "The remaining notes are on the crystal's structure and ground state.", "The crystal lies 18 meV per atom above another structure of this formula, one from our own calculations in space group Pca2_1."]}, "run_times": {"this_property": ["HSE06 single point with band energies (12 atoms, 54 k-points, bands at 4 k-points): 14 s on 16 vCPUs (AMD EPYC).", "r²SCAN single point with independent-particle optics (12 atoms, 5×5×5 k-mesh, 137 bands, k·p interpolation between the k-points): 41 s on 4 vCPUs (AMD EPYC).", "r²SCAN single point with independent-particle optics (12 atoms, 5×5×5 k-mesh, 1 k-point for the optics, 39 empty bands): 24 s on 4 vCPUs (AMD EPYC).", "Together these used 8.1 vCPU-minutes."]}}